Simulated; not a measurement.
{"formula": "Rh4PdGa3", "space_group": "P4/mmm", "property": "magnetic ground state among collinear orders", "method": {"name": "r²SCAN", "program": "dft", "known_error": "On metals with no moment on V to Ni or in an f shell in our tests, it told rightly whether a magnet has a net moment or is an antiferromagnet in 4 of 7, gave moments to 7 of 18 that have no magnetic order, and made weak magnets' moments several times too large. Its competing phases and elements may have used any of our builds. Put on one zero, their energies agreed within 0.13 meV per atom in nine of ten, but about one magnetic run in fifty ended in another state."}, "notes": ["The moments are spins alone, and a site's is that within a sphere whose radius is about 0.4 of its atom's shortest bond."], "caution": "Some of these results are doubtful; see the notes after them.", "structure": {"cell": {"a": 4.231, "c": 6.182}, "sites": [["Rh", "4i", 0, 0.5, 0.2644], ["Pd", "1a", 0, 0, 0], ["Ga", "1b", 0, 0, 0.5], ["Ga", "1c", 0.5, 0.5, 0], ["Ga", "1d", 0.5, 0.5, 0.5]], "relaxed_in": "r²SCAN", "starting_structure": "a calculated one from the Alexandria database"}, "values": {"magnetic_order": "ferromagnetic", "kind_of_order_is_decided_in_this_method": false, "net_moment_μB_per_formula_unit": 1.08, "magnetisation_T": 0.11, "site_moments_μB": {"Rh": 0.23, "Pd": 0.26}, "spin_polarisation_at_fermi_level_percent": -39, "list_of_orders": [{"order": "parallel spins", "energy_meV_per_magnetic_atom": 0}, {"order": "no moments", "energy_meV_per_magnetic_atom": 5.4}]}, "ground_state": {"method": "r²SCAN", "program": "dft", "energy_above_hull_meV_per_atom": 48}, "notes_on_the_results": {"notes": ["By their coarse meshes of k-points, the list's energies can be several meV off.", "The polarisation is averaged over about 0.1 eV, and is negative since it favours the minority spin.", "The magnetic order is undecided, since the lowest states are too close to rank with confidence. One of them has no moments, and the values are for another. DFT often gives a metal weak moments that the real one lacks, so this one's may not be real.", "This is the lowest state found from 14 collinear starts. The list's distances and energies, per Rh or Pd atom, are from rougher runs with fewer k-points, on the structure relaxed from parallel spins. With the two compared states relaxed and with the full k-points, the best other state lies 4.0 meV per Rh or Pd atom higher."]}}